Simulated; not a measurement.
{"formula": "Cs2Ag2ZrSe4", "space_group": "C222", "property": "Bader charges", "method": {"name": "r²SCAN+rVV10, with Bader's analysis of the density", "program": "our DFT code", "known_error": "In our tests on over 100 crystals, our DFT code's and VASP's mean charges of an element differed by 0.01 e in the median, and by about 0.3 e at most, in perchlorates, where our DFT code's match a calculation with all the electrons."}, "notes": ["A Bader charge is not an oxidation state: in a salt it's usually smaller, and in an alloy it also counts how the atoms share the space.", "Our own script averages the atoms' charges, and gives any maximum of the density on a bond between two like atoms of a non-metal or metalloid to those atoms.", "The remaining notes are on the crystal's structure and ground state.", "r²SCAN+rVV10 puts Cu's and Ag's filled d levels too high, so such a compound's gap is typically 0.6 to 1.1 eV too narrow, and can close."], "structure": {"cell": {"a": 6.268, "b": 14.301, "c": 6.261}, "sites": [["Cs", "4k", 0.25, 0.25, 0.2692], ["Ag", "2a", 0, 0, 0], ["Ag", "2c", 0.5, 0, 0.5], ["Zr", "2b", 0, 0.5, 0], ["Se", "8l", 0.2336, 0.3952, 0.768]], "relaxed_in": "r²SCAN+rVV10", "starting_structure": "a calculated one, made by putting other elements into a structure from the Materials Project or the Crystallography Open Database and relaxing it with the learned potential PET-OMat"}, "values": {"mean_charges_e": {"Cs": 0.8, "Ag": 0.19, "Zr": 1.86, "Se": -0.96}, "mean_basin_volumes_Å3": {"Cs": 37.4, "Ag": 23.3, "Zr": 14.9, "Se": 36.0}}, "ground_state": {"method": "r²SCAN+rVV10", "program": "our DFT code", "energy_above_hull_meV_per_atom": 0, "magnetic_order": "none"}, "run_times": {"this_property": ["Our DFT code, r²SCAN+rVV10 single point with Bader charges (9 atoms, 144 k-points): 70 s on 4 vCPUs (Intel Xeon)."]}}